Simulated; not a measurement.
{"series": "A molecule breaks one of a surface atom's bonds (the etchant: H₂O; the proton's relay: none; the surface: Si(100)-(2×1), with one X on each dimer atom; the site: 1; the bond: to X; the atom's end groups: X; the atom's bonds to the solid: 3)", "what_changes": "the halogen X", "about": "These values are gathered from the members' own records, and the series may have further members that aren't given here. A pair of members is compared in the methods that have both. The methods disagree on it if two put it in opposite orders, each by more than any stated margin, and it's otherwise too close to tell if one is within that margin. Signs are counted likewise. A percentage is null where the mean size is within the margin. Agreement between methods doesn't show that they're right.", "quantities": [{"quantity": "the barrier from the lowest earlier minimum on the surface to the saddle, in eV", "methods_and_checks": ["Plane-wave PAW DFT on slabs in VASP 6.6.1, with no zero-point terms. A learned potential proposed the structures, r²SCAN+rVV10 converged them, and any other method is a single point on those. Where 17 saddles from the same search were set against experiments, mostly for small molecules on silicon and metals, r²SCAN+rVV10's energy from the gas was off by 0.38 eV on average (70% of their mean size), and too low in 16. Against seven measured activation energies of eliminations from silanes, halodisilanes and germanes in the gas, r²SCAN+rVV10 with zero-point terms was off by 0.18 eV on average (8%), and missed our mark on the changes between like reactions (0.28 eV off, or about 100% of their mean size). On those molecules ωB97M-V (7%) and CCSD(T) (5%) met our marks. The highest step of one atom's removal didn't predict the measured activation energies of eight whole etches of Si and SiO₂, and missed our mark. Three of those, all by halogens or their atoms, had a stage for which no path to a stable product was found, and the other five were off by 0.8 eV on average (about 80%). These checks, and any counts of repeated searches, are from calculations in our DFT code, another code. The quickest 26 of 28 steps that were searched afresh in both codes had the same sort of outcome, though in one a search found only a part of the path. Their r²SCAN+rVV10 barriers and other energies differed by a mean 0.018 eV (under 2%), and by at most 0.05 eV but for two reaction energies (0.13 and 0.28 eV), whose searches probably found different products. The other 2 weren't compared. RPBE has no dispersion term, so can put a state that dispersion binds, as it does a large adsorbed molecule, far too high. The methods' agreement is therefore also counted without it. A value “on a cluster” is a hybrid's on the slab, corrected to the named method on a cluster that is cut from it, and so isn't independent of that hybrid's."], "members": [{"member": "F", "r²SCAN+rVV10": 1.14, "CCSD(T) on a cluster": 1.33, "HSE06-D3(BJ)": 1.17, "rev-vdW-DF2": 1.03, "RPBE": 1.12, "ωB97M-V on a cluster": 1.2}, {"member": "Cl", "r²SCAN+rVV10": 0.84, "CCSD(T) on a cluster": 0.93, "HSE06-D3(BJ)": 0.84, "rev-vdW-DF2": 0.76, "RPBE": 0.94, "ωB97M-V on a cluster": 0.84}, {"member": "Br", "note": "Only a later part of the step has a saddle."}, {"member": "I", "note": "Its own record lists a doubt. Its layer is crowded, and the value includes that strain or its relief.", "r²SCAN+rVV10": 0.93, "CCSD(T) on a cluster": 1.17, "HSE06-D3(BJ)": 1.06, "rev-vdW-DF2": 0.86, "RPBE": 1.23, "ωB97M-V on a cluster": 1.06}], "agreement": {"margin": 0.03, "all methods but CCSD(T) on a cluster and RPBE and ωB97M-V on a cluster": {"on_each_member's_sign": {"agree": 3, "disagree": 0}, "on_each_pair's_order": {"agree": 3, "disagree": 0}}, "all methods": {"on_each_member's_sign": {"agree": 3, "disagree": 0}, "on_each_pair's_order": {"agree": 2, "disagree": 1}}, "HSE06-D3(BJ) against r²SCAN+rVV10": {"on_each_member's_sign": {"agree": 3, "disagree": 0}, "on_each_pair's_order": {"agree": 3, "disagree": 0}, "mean_difference": 0.0533, "mean_absolute_difference_as_percent_of_the_mean_size": 5.5, "mean_absolute_difference_in_changes_between_members_as_percent_of_their_mean_size": 43.3}, "rev-vdW-DF2 against r²SCAN+rVV10": {"on_each_member's_sign": {"agree": 3, "disagree": 0}, "on_each_pair's_order": {"agree": 3, "disagree": 0}, "mean_difference": -0.0867, "mean_absolute_difference_as_percent_of_the_mean_size": 8.9, "mean_absolute_difference_in_changes_between_members_as_percent_of_their_mean_size": 13.3}, "CCSD(T) on a cluster against r²SCAN+rVV10": {"on_each_member's_sign": {"agree": 3, "disagree": 0}, "on_each_pair's_order": {"agree": 3, "disagree": 0}, "mean_difference": 0.173, "mean_absolute_difference_as_percent_of_the_mean_size": 17.9, "mean_absolute_difference_in_changes_between_members_as_percent_of_their_mean_size": 50.0}, "RPBE against r²SCAN+rVV10": {"on_each_member's_sign": {"agree": 3, "disagree": 0}, "on_each_pair's_order": {"agree": 2, "disagree": 1}, "mean_difference": 0.127, "mean_absolute_difference_as_percent_of_the_mean_size": 14.4, "mean_absolute_difference_in_changes_between_members_as_percent_of_their_mean_size": 106.7}, "ωB97M-V on a cluster against r²SCAN+rVV10": {"on_each_member's_sign": {"agree": 3, "disagree": 0}, "on_each_pair's_order": {"agree": 3, "disagree": 0}, "mean_difference": 0.0633, "mean_absolute_difference_as_percent_of_the_mean_size": 6.5, "mean_absolute_difference_in_changes_between_members_as_percent_of_their_mean_size": 43.3}}}, {"quantity": "the largest rise on the whole way from the reactants to the products, any desorption included, in eV", "methods_and_checks": ["Plane-wave PAW DFT on slabs in VASP 6.6.1, with no zero-point terms. A learned potential proposed the structures, r²SCAN+rVV10 converged them, and any other method is a single point on those. Where 17 saddles from the same search were set against experiments, mostly for small molecules on silicon and metals, r²SCAN+rVV10's energy from the gas was off by 0.38 eV on average (70% of their mean size), and too low in 16. Against seven measured activation energies of eliminations from silanes, halodisilanes and germanes in the gas, r²SCAN+rVV10 with zero-point terms was off by 0.18 eV on average (8%), and missed our mark on the changes between like reactions (0.28 eV off, or about 100% of their mean size). On those molecules ωB97M-V (7%) and CCSD(T) (5%) met our marks. The highest step of one atom's removal didn't predict the measured activation energies of eight whole etches of Si and SiO₂, and missed our mark. Three of those, all by halogens or their atoms, had a stage for which no path to a stable product was found, and the other five were off by 0.8 eV on average (about 80%). These checks, and any counts of repeated searches, are from calculations in our DFT code, another code. The quickest 26 of 28 steps that were searched afresh in both codes had the same sort of outcome, though in one a search found only a part of the path. Their r²SCAN+rVV10 barriers and other energies differed by a mean 0.018 eV (under 2%), and by at most 0.05 eV but for two reaction energies (0.13 and 0.28 eV), whose searches probably found different products. The other 2 weren't compared. RPBE has no dispersion term, so can put a state that dispersion binds, as it does a large adsorbed molecule, far too high. The methods' agreement is therefore also counted without it. A value “on a cluster” is a hybrid's on the slab, corrected to the named method on a cluster that is cut from it, and so isn't independent of that hybrid's."], "members": [{"member": "F", "r²SCAN+rVV10": 1.14, "CCSD(T) on a cluster": 1.33, "HSE06-D3(BJ)": 1.17, "rev-vdW-DF2": 1.03, "RPBE": 1.12, "ωB97M-V on a cluster": 1.2}, {"member": "Cl", "r²SCAN+rVV10": 0.84, "CCSD(T) on a cluster": 0.93, "HSE06-D3(BJ)": 0.84, "rev-vdW-DF2": 0.76, "RPBE": 1.25, "ωB97M-V on a cluster": 0.84}, {"member": "Br", "note": "Only a later part of the step has a saddle."}, {"member": "I", "note": "Its own record lists a doubt. Its layer is crowded, and the value includes that strain or its relief.", "r²SCAN+rVV10": 0.93, "CCSD(T) on a cluster": 1.17, "HSE06-D3(BJ)": 1.06, "rev-vdW-DF2": 0.86, "RPBE": 1.28, "ωB97M-V on a cluster": 1.06}], "agreement": {"margin": 0.03, "all methods but CCSD(T) on a cluster and RPBE and ωB97M-V on a cluster": {"on_each_member's_sign": {"agree": 3, "disagree": 0}, "on_each_pair's_order": {"agree": 3, "disagree": 0}}, "all methods": {"on_each_member's_sign": {"agree": 3, "disagree": 0}, "on_each_pair's_order": {"agree": 0, "disagree": 2, "too_close_to_tell": 1}}, "HSE06-D3(BJ) against r²SCAN+rVV10": {"on_each_member's_sign": {"agree": 3, "disagree": 0}, "on_each_pair's_order": {"agree": 3, "disagree": 0}, "mean_difference": 0.0533, "mean_absolute_difference_as_percent_of_the_mean_size": 5.5, "mean_absolute_difference_in_changes_between_members_as_percent_of_their_mean_size": 43.3}, "rev-vdW-DF2 against r²SCAN+rVV10": {"on_each_member's_sign": {"agree": 3, "disagree": 0}, "on_each_pair's_order": {"agree": 3, "disagree": 0}, "mean_difference": -0.0867, "mean_absolute_difference_as_percent_of_the_mean_size": 8.9, "mean_absolute_difference_in_changes_between_members_as_percent_of_their_mean_size": 13.3}, "CCSD(T) on a cluster against r²SCAN+rVV10": {"on_each_member's_sign": {"agree": 3, "disagree": 0}, "on_each_pair's_order": {"agree": 3, "disagree": 0}, "mean_difference": 0.173, "mean_absolute_difference_as_percent_of_the_mean_size": 17.9, "mean_absolute_difference_in_changes_between_members_as_percent_of_their_mean_size": 50.0}, "RPBE against r²SCAN+rVV10": {"on_each_member's_sign": {"agree": 3, "disagree": 0}, "on_each_pair's_order": {"agree": 0, "disagree": 2, "too_close_to_tell": 1}, "mean_difference": 0.247, "mean_absolute_difference_as_percent_of_the_mean_size": 26.8, "mean_absolute_difference_in_changes_between_members_as_percent_of_their_mean_size": 143.3}, "ωB97M-V on a cluster against r²SCAN+rVV10": {"on_each_member's_sign": {"agree": 3, "disagree": 0}, "on_each_pair's_order": {"agree": 3, "disagree": 0}, "mean_difference": 0.0633, "mean_absolute_difference_as_percent_of_the_mean_size": 6.5, "mean_absolute_difference_in_changes_between_members_as_percent_of_their_mean_size": 43.3}}}, {"quantity": "the saddle's energy from the gas, in eV", "methods_and_checks": ["Plane-wave PAW DFT on slabs in VASP 6.6.1, with no zero-point terms. A learned potential proposed the structures, r²SCAN+rVV10 converged them, and any other method is a single point on those. Where 17 saddles from the same search were set against experiments, mostly for small molecules on silicon and metals, r²SCAN+rVV10's energy from the gas was off by 0.38 eV on average (70% of their mean size), and too low in 16. Against seven measured activation energies of eliminations from silanes, halodisilanes and germanes in the gas, r²SCAN+rVV10 with zero-point terms was off by 0.18 eV on average (8%), and missed our mark on the changes between like reactions (0.28 eV off, or about 100% of their mean size). On those molecules ωB97M-V (7%) and CCSD(T) (5%) met our marks. The highest step of one atom's removal didn't predict the measured activation energies of eight whole etches of Si and SiO₂, and missed our mark. Three of those, all by halogens or their atoms, had a stage for which no path to a stable product was found, and the other five were off by 0.8 eV on average (about 80%). These checks, and any counts of repeated searches, are from calculations in our DFT code, another code. The quickest 26 of 28 steps that were searched afresh in both codes had the same sort of outcome, though in one a search found only a part of the path. Their r²SCAN+rVV10 barriers and other energies differed by a mean 0.018 eV (under 2%), and by at most 0.05 eV but for two reaction energies (0.13 and 0.28 eV), whose searches probably found different products. The other 2 weren't compared. RPBE has no dispersion term, so can put a state that dispersion binds, as it does a large adsorbed molecule, far too high. The methods' agreement is therefore also counted without it. A value “on a cluster” is a hybrid's on the slab, corrected to the named method on a cluster that is cut from it, and so isn't independent of that hybrid's."], "members": [{"member": "F", "r²SCAN+rVV10": 0.54, "CCSD(T) on a cluster": 0.81, "HSE06-D3(BJ)": 0.65, "rev-vdW-DF2": 0.49, "RPBE": 1.06, "ωB97M-V on a cluster": 0.65}, {"member": "Cl", "r²SCAN+rVV10": 0.45, "CCSD(T) on a cluster": 0.64, "HSE06-D3(BJ)": 0.53, "rev-vdW-DF2": 0.42, "RPBE": 1.25, "ωB97M-V on a cluster": 0.51}, {"member": "Br", "note": "Only a later part of the step has a saddle."}, {"member": "I", "note": "Its own record lists a doubt. Its layer is crowded, and the value includes that strain or its relief.", "r²SCAN+rVV10": 0.73, "CCSD(T) on a cluster": 1.01, "HSE06-D3(BJ)": 0.88, "rev-vdW-DF2": 0.7, "RPBE": 1.28, "ωB97M-V on a cluster": 0.9}], "agreement": {"margin": 0.03, "all methods but CCSD(T) on a cluster and RPBE and ωB97M-V on a cluster": {"on_each_member's_sign": {"agree": 3, "disagree": 0}, "on_each_pair's_order": {"agree": 3, "disagree": 0}}, "all methods": {"on_each_member's_sign": {"agree": 3, "disagree": 0}, "on_each_pair's_order": {"agree": 1, "disagree": 1, "too_close_to_tell": 1}}, "HSE06-D3(BJ) against r²SCAN+rVV10": {"on_each_member's_sign": {"agree": 3, "disagree": 0}, "on_each_pair's_order": {"agree": 3, "disagree": 0}, "mean_difference": 0.113, "mean_absolute_difference_as_percent_of_the_mean_size": 19.8, "mean_absolute_difference_in_changes_between_members_as_percent_of_their_mean_size": 25.0}, "rev-vdW-DF2 against r²SCAN+rVV10": {"on_each_member's_sign": {"agree": 3, "disagree": 0}, "on_each_pair's_order": {"agree": 3, "disagree": 0}, "mean_difference": -0.0367, "mean_absolute_difference_as_percent_of_the_mean_size": 6.4, "mean_absolute_difference_in_changes_between_members_as_percent_of_their_mean_size": 7.1}, "CCSD(T) on a cluster against r²SCAN+rVV10": {"on_each_member's_sign": {"agree": 3, "disagree": 0}, "on_each_pair's_order": {"agree": 3, "disagree": 0}, "mean_difference": 0.247, "mean_absolute_difference_as_percent_of_the_mean_size": 43.0, "mean_absolute_difference_in_changes_between_members_as_percent_of_their_mean_size": 32.1}, "RPBE against r²SCAN+rVV10": {"on_each_member's_sign": {"agree": 3, "disagree": 0}, "on_each_pair's_order": {"agree": 1, "disagree": 1, "too_close_to_tell": 1}, "mean_difference": 0.623, "mean_absolute_difference_as_percent_of_the_mean_size": 108.7, "mean_absolute_difference_in_changes_between_members_as_percent_of_their_mean_size": 100.0}, "ωB97M-V on a cluster against r²SCAN+rVV10": {"on_each_member's_sign": {"agree": 3, "disagree": 0}, "on_each_pair's_order": {"agree": 3, "disagree": 0}, "mean_difference": 0.113, "mean_absolute_difference_as_percent_of_the_mean_size": 19.8, "mean_absolute_difference_in_changes_between_members_as_percent_of_their_mean_size": 39.3}}}, {"quantity": "the adsorption energy, in eV", "methods_and_checks": ["Plane-wave PAW DFT on slabs in VASP 6.6.1, with no zero-point terms. A learned potential proposed the structures, r²SCAN+rVV10 converged them, and any other method is a single point on those. Where 17 saddles from the same search were set against experiments, mostly for small molecules on silicon and metals, r²SCAN+rVV10's energy from the gas was off by 0.38 eV on average (70% of their mean size), and too low in 16. Against seven measured activation energies of eliminations from silanes, halodisilanes and germanes in the gas, r²SCAN+rVV10 with zero-point terms was off by 0.18 eV on average (8%), and missed our mark on the changes between like reactions (0.28 eV off, or about 100% of their mean size). On those molecules ωB97M-V (7%) and CCSD(T) (5%) met our marks. The highest step of one atom's removal didn't predict the measured activation energies of eight whole etches of Si and SiO₂, and missed our mark. Three of those, all by halogens or their atoms, had a stage for which no path to a stable product was found, and the other five were off by 0.8 eV on average (about 80%). These checks, and any counts of repeated searches, are from calculations in our DFT code, another code. The quickest 26 of 28 steps that were searched afresh in both codes had the same sort of outcome, though in one a search found only a part of the path. Their r²SCAN+rVV10 barriers and other energies differed by a mean 0.018 eV (under 2%), and by at most 0.05 eV but for two reaction energies (0.13 and 0.28 eV), whose searches probably found different products. The other 2 weren't compared. RPBE has no dispersion term, so can put a state that dispersion binds, as it does a large adsorbed molecule, far too high. The methods' agreement is therefore also counted without it. A value “on a cluster” is a hybrid's on the slab, corrected to the named method on a cluster that is cut from it, and so isn't independent of that hybrid's."], "members": [{"member": "F", "r²SCAN+rVV10": -0.61, "CCSD(T) on a cluster": -0.53, "HSE06-D3(BJ)": -0.53, "rev-vdW-DF2": -0.55, "RPBE": -0.07, "ωB97M-V on a cluster": -0.55}, {"member": "Cl", "r²SCAN+rVV10": -0.39, "CCSD(T) on a cluster": -0.29, "HSE06-D3(BJ)": -0.31, "rev-vdW-DF2": -0.34, "RPBE": 0.31, "ωB97M-V on a cluster": -0.33}, {"member": "Br", "note": "Its own record lists a doubt. Its path starts with one bond already parted, for which no saddle was located.", "r²SCAN+rVV10": -0.31, "CCSD(T) on a cluster": -0.23, "HSE06-D3(BJ)": -0.25, "rev-vdW-DF2": -0.26, "RPBE": 0.41, "ωB97M-V on a cluster": -0.27}, {"member": "I", "note": "Its own record lists a doubt. Its layer is crowded, and the value includes that strain or its relief.", "r²SCAN+rVV10": -0.2, "CCSD(T) on a cluster": -0.16, "HSE06-D3(BJ)": -0.17, "rev-vdW-DF2": -0.16, "RPBE": 0.05, "ωB97M-V on a cluster": -0.16}], "agreement": {"margin": 0.03, "all methods but CCSD(T) on a cluster and RPBE and ωB97M-V on a cluster": {"on_each_member's_sign": {"agree": 4, "disagree": 0}, "on_each_pair's_order": {"agree": 6, "disagree": 0}}, "all methods": {"on_each_member's_sign": {"agree": 1, "disagree": 3}, "on_each_pair's_order": {"agree": 4, "disagree": 2}}, "HSE06-D3(BJ) against r²SCAN+rVV10": {"on_each_member's_sign": {"agree": 4, "disagree": 0}, "on_each_pair's_order": {"agree": 6, "disagree": 0}, "mean_difference": 0.0625, "mean_absolute_difference_as_percent_of_the_mean_size": 16.6, "mean_absolute_difference_in_changes_between_members_as_percent_of_their_mean_size": 13.0}, "rev-vdW-DF2 against r²SCAN+rVV10": {"on_each_member's_sign": {"agree": 4, "disagree": 0}, "on_each_pair's_order": {"agree": 6, "disagree": 0}, "mean_difference": 0.05, "mean_absolute_difference_as_percent_of_the_mean_size": 13.2, "mean_absolute_difference_in_changes_between_members_as_percent_of_their_mean_size": 4.6}, "CCSD(T) on a cluster against r²SCAN+rVV10": {"on_each_member's_sign": {"agree": 4, "disagree": 0}, "on_each_pair's_order": {"agree": 6, "disagree": 0}, "mean_difference": 0.075, "mean_absolute_difference_as_percent_of_the_mean_size": 19.9, "mean_absolute_difference_in_changes_between_members_as_percent_of_their_mean_size": 13.7}, "RPBE against r²SCAN+rVV10": {"on_each_member's_sign": {"agree": 1, "disagree": 3}, "on_each_pair's_order": {"agree": 4, "disagree": 2}, "mean_difference": 0.552, "mean_absolute_difference_as_percent_of_the_mean_size": 146.4, "mean_absolute_difference_in_changes_between_members_as_percent_of_their_mean_size": 119.8}, "ωB97M-V on a cluster against r²SCAN+rVV10": {"on_each_member's_sign": {"agree": 4, "disagree": 0}, "on_each_pair's_order": {"agree": 6, "disagree": 0}, "mean_difference": 0.05, "mean_absolute_difference_as_percent_of_the_mean_size": 13.2, "mean_absolute_difference_in_changes_between_members_as_percent_of_their_mean_size": 6.1}}}, {"quantity": "the reaction energy, in eV", "methods_and_checks": ["Plane-wave PAW DFT on slabs in VASP 6.6.1, with no zero-point terms. A learned potential proposed the structures, r²SCAN+rVV10 converged them, and any other method is a single point on those. Where 17 saddles from the same search were set against experiments, mostly for small molecules on silicon and metals, r²SCAN+rVV10's energy from the gas was off by 0.38 eV on average (70% of their mean size), and too low in 16. Against seven measured activation energies of eliminations from silanes, halodisilanes and germanes in the gas, r²SCAN+rVV10 with zero-point terms was off by 0.18 eV on average (8%), and missed our mark on the changes between like reactions (0.28 eV off, or about 100% of their mean size). On those molecules ωB97M-V (7%) and CCSD(T) (5%) met our marks. The highest step of one atom's removal didn't predict the measured activation energies of eight whole etches of Si and SiO₂, and missed our mark. Three of those, all by halogens or their atoms, had a stage for which no path to a stable product was found, and the other five were off by 0.8 eV on average (about 80%). These checks, and any counts of repeated searches, are from calculations in our DFT code, another code. The quickest 26 of 28 steps that were searched afresh in both codes had the same sort of outcome, though in one a search found only a part of the path. Their r²SCAN+rVV10 barriers and other energies differed by a mean 0.018 eV (under 2%), and by at most 0.05 eV but for two reaction energies (0.13 and 0.28 eV), whose searches probably found different products. The other 2 weren't compared. RPBE has no dispersion term, so can put a state that dispersion binds, as it does a large adsorbed molecule, far too high. The methods' agreement is therefore also counted without it. A value “on a cluster” is a hybrid's on the slab, corrected to the named method on a cluster that is cut from it, and so isn't independent of that hybrid's."], "members": [{"member": "F", "r²SCAN+rVV10": 0.29, "CCSD(T) on a cluster": 0.27, "HSE06-D3(BJ)": 0.24, "rev-vdW-DF2": 0.26, "RPBE": 0.34, "ωB97M-V on a cluster": 0.28}, {"member": "Cl", "r²SCAN+rVV10": 0.14, "CCSD(T) on a cluster": 0.16, "HSE06-D3(BJ)": 0.24, "rev-vdW-DF2": 0.18, "RPBE": 0.09, "ωB97M-V on a cluster": 0.17}, {"member": "Br", "note": "Its own record lists a doubt.", "r²SCAN+rVV10": 0.1, "CCSD(T) on a cluster": 0.2, "HSE06-D3(BJ)": 0.3, "rev-vdW-DF2": 0.16, "RPBE": -0.02, "ωB97M-V on a cluster": 0.2}, {"member": "I", "note": "Its own record lists a doubt. Its layer is crowded, and the value includes that strain or its relief.", "r²SCAN+rVV10": -0.08, "CCSD(T) on a cluster": 0.11, "HSE06-D3(BJ)": 0.24, "rev-vdW-DF2": 0.05, "RPBE": -0.4, "ωB97M-V on a cluster": 0.11}], "agreement": {"margin": 0.03, "all methods but CCSD(T) on a cluster and RPBE and ωB97M-V on a cluster": {"on_each_member's_sign": {"agree": 3, "disagree": 1}, "on_each_pair's_order": {"agree": 1, "disagree": 2, "too_close_to_tell": 3}}, "all methods": {"on_each_member's_sign": {"agree": 2, "disagree": 1, "too_close_to_tell": 1}, "on_each_pair's_order": {"agree": 1, "disagree": 2, "too_close_to_tell": 3}}, "HSE06-D3(BJ) against r²SCAN+rVV10": {"on_each_member's_sign": {"agree": 3, "disagree": 1}, "on_each_pair's_order": {"agree": 1, "disagree": 2, "too_close_to_tell": 3}, "mean_difference": 0.142, "mean_absolute_difference_as_percent_of_the_mean_size": 109.8, "mean_absolute_difference_in_changes_between_members_as_percent_of_their_mean_size": 105.2}, "rev-vdW-DF2 against r²SCAN+rVV10": {"on_each_member's_sign": {"agree": 3, "disagree": 1}, "on_each_pair's_order": {"agree": 5, "disagree": 0, "too_close_to_tell": 1}, "mean_difference": 0.05, "mean_absolute_difference_as_percent_of_the_mean_size": 42.6, "mean_absolute_difference_in_changes_between_members_as_percent_of_their_mean_size": 43.5}, "CCSD(T) on a cluster against r²SCAN+rVV10": {"on_each_member's_sign": {"agree": 3, "disagree": 1}, "on_each_pair's_order": {"agree": 5, "disagree": 1}, "mean_difference": 0.0725, "mean_absolute_difference_as_percent_of_the_mean_size": 54.1, "mean_absolute_difference_in_changes_between_members_as_percent_of_their_mean_size": 61.7}, "RPBE against r²SCAN+rVV10": {"on_each_member's_sign": {"agree": 3, "disagree": 0, "too_close_to_tell": 1}, "on_each_pair's_order": {"agree": 6, "disagree": 0}, "mean_difference": -0.11, "mean_absolute_difference_as_percent_of_the_mean_size": 88.5, "mean_absolute_difference_in_changes_between_members_as_percent_of_their_mean_size": 102.6}, "ωB97M-V on a cluster against r²SCAN+rVV10": {"on_each_member's_sign": {"agree": 3, "disagree": 1}, "on_each_pair's_order": {"agree": 5, "disagree": 0, "too_close_to_tell": 1}, "mean_difference": 0.0775, "mean_absolute_difference_as_percent_of_the_mean_size": 54.1, "mean_absolute_difference_in_changes_between_members_as_percent_of_their_mean_size": 58.3}}}]}